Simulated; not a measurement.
{"formula": "Rb6Zn4Sn5S17", "space_group": "I-4m2", "property": "Mössbauer parameters", "of": {"nucleus": "119Sn"}, "method": {"name": "r²SCAN+rVV10", "program": "dft", "known_error": "In our tests its isomer shifts missed 27 measured ones by 0.12 mm/s on average, and its splittings were typically a quarter off, and too large for tin(II)."}, "notes": ["The parameters are for atoms at rest. Velocities are for the γ ray of 23.87 keV. The splitting has the sign of eQVzz, for the excited level's tabulated quadrupole moment Q of −132 mb (Stone, IAEA, INDC(NDS)-0833, 2021). A site's number counts its element's sites in the structure's order.", "The isomer shift is against CaSnO₃ or SnO₂, from the density at the nucleus by a straight line that is fitted to the measured shifts of 27 sites. How well it ranks similar crystals hasn't been tested.", "Spin–orbit coupling is left out, which can move the gradients at and beside Sn. In our tests it moved some heavy elements' by next to nothing, and Bi's in Bi₂Se₃ by over half.", "The remaining notes are on the crystal's structure and ground state.", "The gap in r²SCAN+rVV10 is typically 20 to 30% too narrow, by our tests."], "structure": {"cell": {"a": 13.893, "c": 9.771}, "sites": [["Rb", "2a", 0, 0, 0], ["Rb", "2c", 0, 0.5, 0.25], ["Rb", "8g", 0.2584, 0.2584, 0], ["Zn", "8i", 0.1373, 0, 0.6362], ["Sn", "2d", 0, 0.5, 0.75], ["Sn", "8i", 0.2241, 0, 0.2805], ["S", "2b", 0, 0, 0.5], ["S", "8i", 0.2815, 0, 0.5109], ["S", "8i", 0.3562, 0, 0.1102], ["S", "16j", 0.135, 0.1409, 0.2236]], "relaxed_in": "r²SCAN+rVV10", "starting_structure": "a guess, made by putting other elements into another crystal's structure, and relaxing or resizing it with learned potentials"}, "values": {"sites": {"Sn1": {"isomer_shift_mm_per_s": 1.32, "quadrupole_splitting_mm_per_s": -0.36, "Vzz_1e21_V_per_m2": 4.32, "asymmetry": 0, "Vzz_axis": "along c"}, "Sn2": {"isomer_shift_mm_per_s": 1.29, "quadrupole_splitting_mm_per_s": -0.93, "Vzz_1e21_V_per_m2": 11.2, "asymmetry": 0.05, "Vzz_axis": "towards a neighbouring S"}}, "mean_isomer_shift_mm_per_s": 1.3}, "ground_state": {"method": "r²SCAN+rVV10", "program": "dft", "energy_above_hull_meV_per_atom": 13, "magnetic_order": "none"}, "notes_on_the_results": {"notes": ["By Löwdin's projections, Sn1's valence shell holds 1.17 s and 1.93 p electrons, of which the p orbital along the axis of Vzz holds 0.62 electrons, and the two across it 0.66 each on average; Sn2's valence shell holds 1.15 s and 2.01 p electrons, of which the p orbital along the axis of Vzz holds 0.64 electrons, and the two across it 0.68 each on average. These counts move charge from anions to cations, so they compare only between sites with like neighbours, and to about 0.03 electron. In our tests an imbalance of under 0.2 electron followed the gradient poorly. In a few test crystals an s electron was worth about +3.6 mm/s of shift, and a p electron −0.4.", "The remaining notes are on the crystal's structure and ground state.", "The crystal's relaxation began in space group C2 with 32 atoms in the primitive cell, and ended within 0.03 Å of the higher symmetry of space group I-4m2."]}, "run_times": {"this_property": ["r²SCAN+rVV10 single point with electric field gradients (32 atoms, 48 k-points): 27 s on 16 vCPUs (AMD EPYC).", "r²SCAN+rVV10 single point (32 atoms, 48 k-points): 44 s on 16 vCPUs (AMD EPYC).", "Together these used 19 vCPU-minutes."]}}